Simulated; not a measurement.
{"formula": "ZrO2", "space_group": "Pbca", "property": "point defect", "of": {"defect": "Hf on Zr's site"}, "method": {"name": "r²SCAN supercell at one k-point, searched from several starting structures in PBEsol, relaxed in VASP, given its energies by single points in our DFT code, corrected for its size, and set against HSE06's band edges", "program": "VASP 6.6.1 for the supercells' structures, with our DFT code for their energies, our DFT code for the band edges and the permittivity, and pydefect 0.10.1 for the correction", "known_error": "Twenty-nine levels of Ti to Cu, nearly all in tetrahedral semiconductors, were 0.2 eV from measured ones on average, but both in gaps of over 3.5 eV were 0.8 too high; formation energies were 0.5 eV off for Schottky and Frenkel pairs, nearly all in halides, and a like calculation of neutral oxygen vacancies was 0.8 eV off; those tests had no 4d or 5d guest. All those tests but the oxygen vacancies' had VASP's energies for the supercells, and not our DFT code's. The cells weren't relaxed again in our DFT code, which would usually change the energies only slightly."}, "notes": ["Charges from +2 to −2 were calculated, in a supercell of 96 atoms whose images lie 10.5 Å apart. There, at one mean-value k-point, away from Γ, VASP relaxed 16 defect structures with PBEsol, and then, with r²SCAN, the best at each charge that the defect held. A relaxation stops, often at its first step in the second functional, once it is predicted to gain under 4 meV more in the first or 8 meV in the second, and that gain is counted. One that runs out of steps may have up to 50 meV left. The size correction (after Kumagai and Oba) uses a static permittivity of 22 to 28 by axis.", "Where Hf has a partly filled d or f shell, its levels are less sure, since r²SCAN misplaces such a shell.", "Spin–orbit coupling is left out, though it is strong in the 5d shell of Hf, so any level or spin that involves that shell is less sure.", "The remaining notes are on the crystal's structure and ground state.", "The gap in r²SCAN is typically 20 to 30% too narrow, by our tests."], "caution": "Some of these results are doubtful; see the notes after them.", "values": {"host_band_gap_eV": 5.38, "stable_charges": [2, 0], "further_charges_may_be_stable": true, "transition_levels": [{"charges": "+2/0", "above_valence_band_eV": 0.68, "below_conduction_band_eV": 4.7}], "formation_energy_with_fermi_level_at_valence_band_top_eV": {"+2": null, "0": 0.05}, "formation_energy_with_fermi_level_in_mid_gap_eV": 0.05, "growth_for_these_energies": {"favours_the_defect": "most", "chemical_potentials_from_elements_at_0_K_eV": {"Hf": -0.66, "Zr": -0.43}, "in_equilibrium_with": ["solid HfO₂ from the Materials Project"]}}, "structure": {"cell": {"a": 5.099, "b": 10.092, "c": 5.27}, "sites": [["Zr", "8c", 0.247, 0.1156, 0.0342], ["O", "8c", 0.0021, 0.0222, 0.7388], ["O", "8c", 0.1277, 0.7104, 0.3742]], "relaxed_in": "r²SCAN", "starting_structure": "a calculated one from the Materials Project"}, "ground_state": {"method": "r²SCAN", "program": "our DFT code", "energy_above_hull_meV_per_atom": 13, "magnetic_order": "none"}, "notes_on_the_results": {"notes": ["Aligned by the mean electrostatic potential, HSE06's valence-band top lies 0.73 eV below r²SCAN's, and its conduction-band bottom 0.37 eV above r²SCAN's, whose gap is 4.27 eV with the supercell's settings. Unless it is said below, a deep level stays put while those edges move, so its depth changes by that edge's shift.", "The formation energies and levels are from single points in our DFT code with r²SCAN, at the same k-point, on the structures that VASP relaxed: the perfect cell's and the defect's at charges of +2 and 0, and also as the trapped hole distorts it. The elements' energies are our DFT code's too, as the chemical potentials are. The structures, the spins, the orbitals that decide which states count and the relaxation that follows a capture are VASP's. So are r²SCAN's own gap and band edges above, and the energy by which the perfect crystal traps a carrier, which therefore compares only roughly with the energies here.", "The level (+2/0) takes more than one electron at once, but there the charge +1 lies 0.04 eV higher with its hole self-trapped (and its self-interaction taken out), so near that a negative U isn't shown.", "At a charge of 0, it has 7 O at 2.04 to 2.21 Å, where Zr had 7 O at 2.05 to 2.23 Å. At a charge of +2, it has 7 O at 2.05 to 2.22 Å, where Zr had 7 O at 2.05 to 2.23 Å, and lies 0.3 Å off the site, and one O atom has moved 0.8 Å off its site, and two O have formed a bond of 1.52 Å.", "The following capture's numbers are only for information, and aren't settled, since one of its two states is never stable. At a charge of +1 the defect can capture an electron from the conduction-band bottom, which frees 4.74 eV. The atoms then move, by 2.6 amu^½ Å in mass-weighted distance, and give 1.04 eV to phonons, so the emission peaks at 3.70 eV. Of that relaxation, 0.28 eV is the correction for the cell's size, mostly for the ions' polarisation beyond it. The motion and its forces are only those within the cell. By the forces that set off that motion, the phonons' mean energy is 52 meV, and so the Huang–Rhys factor is 20. That makes the band 0.55 eV wide at half its height in the cold, and 0.62 eV at 300 K. The two states' parabolas cross 3.3 eV up, which is the classical barrier to capture without light. Any error in HSE06's gap passes into these energies. This capture is at the level (+1/0), 0.64 eV above the valence-band top and 4.74 eV below the conduction-band bottom. That isn't among the levels above, since the state at a charge of +1 misses being stable by 0.04 eV where it comes nearest. In that state the hole traps itself. 69% of its orbital is on one O, with 9% on another O nearby. The first O's bond to Hf, of 2.04 Å, lengthens by 0.08 Å, and its 2 bonds to Zr, of 2.13 to 2.20 Å, lengthen by 0.13 Å.", "With the Fermi level at the valence-band top, the formation energy is −0.59 eV at a charge of +1. By these runs that charge is never stable.", "O₂ is taken as no richer than at 1000 K and 1 bar, and all else is at 0 K. With the Fermi level near enough to the valence-band top its energy is below zero, so it would form until it had pushed the Fermi level back.", "The level (+2/0) lies inside r²SCAN's own valence band, and would leave the gap if it moved with that edge to HSE06's. By this method, the last hole at a charge of +2 is bound hardly more deeply, if at all, than one that traps itself in the perfect crystal, which gains 0.59 eV with its self-interaction avoided. So it may belong or pass to the host, and that charge may not be stable. An electron that might trap itself beside it wasn't sought. This Hf has no valence electron left to give once the defect's charge is 0, so at +2 the further holes are on the host's atoms. Only the nearest neighbours are listed, so longer bonds may be left out. HSE06 often makes so wide a gap too narrow, by a few tenths of an eV or, in the widest, by over 2 eV, so levels may lie further from one edge or both than is given, and one just inside the true gap may be missed. The edges' error also passes into the formation energies of charged states, and of those with a shallow or localised carrier.", "With two or more holes, this defect may have a lower structure than the search found, since the atoms around it can then bond or move in more ways than were tried. So the values that this is likeliest to change aren't given, and the others are for the structures that were found.", "The remaining notes are on the crystal's structure and ground state.", "The crystal lies 13 meV per atom above another structure of this formula, a measured one (COD 2300296) in space group P2_1/c."]}, "run_times": {"this_property": ["Our DFT code, r²SCAN single point (24 atoms, 48 k-points): 15 s on 4 vCPUs (AMD EPYC).", "Our DFT code, HSE06 single point with band energies (24 atoms, 18 k-points, bands at 3 k-points): 66 s on 16 vCPUs (AMD EPYC).", "Our DFT code, r²SCAN single point with band energies (24 atoms, 64 k-points, bands at 4 k-points): 18 s on 4 vCPUs (AMD EPYC).", "Our DFT code, r²SCAN DFPT Γ-point phonons, permittivity and Born charges with their ground state (24 atoms, 48 k-points, further k-points of its own for the field's response): 71 s on 16 vCPUs (AMD EPYC).", "pydefect, finite-size charge corrections, 21 runs: 2 to 5 s each on 4 vCPUs (AMD EPYC), summing to 55 s.", "Our DFT code, r²SCAN single point, 4 runs (96 atoms, 1 k-point): from 30 s to 55 s on 4 vCPUs (Intel Xeon), summing to 2.8 min.", "Our DFT code, r²SCAN single point with band energies (24 atoms, 64 k-points, bands at 14 k-points): 23 s on 4 vCPUs (Intel Xeon).", "Its runs, timed or not, include those on the perfect crystal, and any on an element, but not those behind its hull of competing phases."]}}